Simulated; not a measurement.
{"formula": "BiPO4", "space_group": "P2_1/m", "property": "a calculation that gave no result", "of": {"calculation": "a search for hops corrected by DFT", "settings": {"ion": "Bi", "by": "interstitial", "directions": 1}}, "method": {"name": "a search for hops corrected by DFT, for the crystal as relaxed in r²SCAN", "program": "UPET 0.3.1, and the DFT code"}, "notes": ["The remaining notes are on the crystal's structure and ground state.", "With spin–orbit coupling a gap in r²SCAN is usually too narrow, so it needn't be nearer the real one than the gap without."], "structure": {"cell": {"a": 4.729, "b": 7.104, "c": 4.883, "beta": 96.69}, "sites": [["Bi", "2e", 0.1628, 0.25, 0.1396], ["P", "2e", 0.6934, 0.25, 0.6258], ["O", "2e", 0.3676, 0.25, 0.6048], ["O", "2e", 0.764, 0.25, 0.3238], ["O", "4f", 0.174, 0.5801, 0.2095]], "relaxed_in": "r²SCAN", "starting_structure": "a measured one from the Crystallography Open Database"}, "ground_state": {"method": "r²SCAN", "program": "dft", "energy_above_hull_meV_per_atom": 0, "magnetic_order": "none"}, "notes_on_the_results": {"notes": ["No barrier is given for interstitial Bi, since DFT didn't settle the saddle in 10 steps from the learned potential's structure. The search ran in the learned potential PET-MAD, in a supercell of 48 atoms that repeats every 9.5 Å, with the crystal's lattice held. The interstitial is made by adding Bi³⁺, against a uniform background charge. A real interstitial may take a lower charge than that. As the potential relaxes it in this supercell, without DFT, the interstitial is a pair of Bi atoms 2.90 Å apart that share one Bi site (1 atom of O has moved 1.1 Å). Energies are counted from the interstitial's lowest form, and the potential's values, in the same supercell, are in brackets. Those values, all of the potential's other figures below and the lengths of the hops come from structures that the potential relaxed and DFT didn't. The hops calculated in r²SCAN are one in which 3 atoms move together, by 1.95, 1.37 and 1.37 Å, with its saddle at 0.56 eV (0.83); one in which 3 atoms move together, by 2.78, 1.57 and 1.57 Å, at 0.85 eV (0.18). DFT's steps broke off before they had settled the saddle at 0.56 eV and the saddle at 0.85 eV, so each of those energies is only the last step's, and is no result. The potential's own energies, on structures that it relaxed and DFT didn't, give 0.83 eV in this supercell. Taken as they stand, DFT's give a path along ⟨1 1 −1⟩ at 0.85 eV. That figure comes from a run that broke down, so it is no result. The potential's own figures are also in doubt, since the top of a hop that may decide the barrier changes from 1.28 to 0.00 eV between supercells of 48 and 288 atoms. Within one search, any second potential only recalculates the energies, with no atom moved, and its figures aren't given here.", "The remaining notes are on the crystal's structure and ground state.", "Without spin–orbit coupling, a wide gap in r²SCAN of an oxide of Bi is typically within about 10% of the measured edge of absorption."]}, "run_times": {"this_calculation": ["The learned potential PET-MAD, relaxations and nudged elastic bands for an interstitial's hops, then single points of the smaller cell in PET-OMat (49 atoms, at least 11 paths, minima and saddles relaxed again with 289 atoms): 2.8 h on 16 vCPUs (Intel Xeon).", "The learned potential PET-MAD, finite-difference Hessian to precondition DFT's steps, 3 runs (49 atoms): 48 to 55 s each on 4 vCPUs (AMD EPYC), summing to 2.6 min.", "r²SCAN single point, 32 runs (49 atoms, 1 k-point, charged cell): 16 to 26 s each on 4 vCPUs (Intel Xeon), summing to 10 min.", "Together these used 45 vCPU-hours."]}}